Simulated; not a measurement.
{"formula": "Ca7CoN6", "space_group": "Pbcn", "property": "magnetic ground state among collinear orders", "method": {"name": "r²SCAN", "program": "dft", "known_error": "On insulators without a U in our tests, it told rightly whether a magnet has a net moment or is an antiferromagnet in 124 of 135, missed measured ordered moments by 0.4 μB on average, and gave an order to 9 of 22 that really have none. Its competing phases and elements may have used any of our builds. Put on one zero, their energies agreed within 0.13 meV per atom in nine of ten, but about one magnetic run in fifty ended in another state."}, "notes": ["The moments are spins alone, and a site's is that within a sphere whose radius is about 0.4 of its atom's shortest bond.", "A label such as N1 counts that element's sites, in the structure's order."], "caution": "Some of these results are doubtful; see the notes after them.", "values": {"magnetic_order": "antiferromagnetic", "kind_of_order_is_decided_in_this_method": true, "net_moment_μB_per_formula_unit": 0.0, "site_moments_μB": {"Co": [2.62, -2.62], "N1": [0.33, -0.33], "N2": [0.29, -0.29]}, "list_of_orders": [{"order": "the ground state's order (spins opposed in none of the Co–Co pairs at 6.15 Å, all at 6.21 Å and none at 6.56 Å)", "energy_meV_per_magnetic_atom": -27}, {"order": "spins opposed in none of the Co–Co pairs at 6.15 Å, all at 6.21 Å and half at 6.56 Å", "energy_meV_per_magnetic_atom": -26}, {"order": "spins opposed in none of the Co–Co pairs at 6.15 Å, all at 6.21 Å and all at 6.56 Å", "energy_meV_per_magnetic_atom": -25}, {"order": "spins opposed in none of the Co–Co pairs at 6.15 Å, half at 6.21 Å and all at 6.56 Å", "energy_meV_per_magnetic_atom": -18.1}, {"order": "spins opposed in all of the Co–Co pairs at 6.15 Å, half at 6.21 Å and all at 6.56 Å", "energy_meV_per_magnetic_atom": -18.0}, {"order": "parallel spins", "energy_meV_per_magnetic_atom": 0}]}, "structure": {"cell": {"a": 10.787, "b": 6.153, "c": 12.994}, "sites": [["Ca", "4c", 0, 0.0643, 0.25], ["Ca", "8d", 0.039, 0.2298, 0.5262], ["Ca", "8d", 0.1997, 0.3975, 0.1189], ["Ca", "8d", 0.2284, 0.3581, 0.8739], ["Co", "4c", 0, 0.5721, 0.25], ["N", "8d", 0.0482, 0.3923, 0.3602], ["N", "8d", 0.1342, 0.2473, 0.7095], ["N", "8d", 0.1663, 0.0962, 0.9963]], "relaxed_in": "r²SCAN", "starting_structure": "a calculated one from the Materials Project"}, "ground_state": {"method": "r²SCAN", "program": "dft", "energy_above_hull_meV_per_atom": 74}, "notes_on_the_results": {"notes": ["By their coarse meshes of k-points, the list's energies can be several meV off.", "Spins are parallel out to 6.15 Å, and opposed in all of the Co–Co pairs at 6.21 Å and in none at 6.56 Å. The spins form alternating (100) layers, 5.4 Å apart. With its spins parallel, the net moment is 5.00 μB per formula unit, which counts the spin outside the spheres too.", "This is the lowest state found from 13 collinear starts. The list's distances and energies, per Co, are from rougher runs with fewer k-points, on the structure relaxed from parallel spins. With the two compared states relaxed and with the full k-points, this state lies 27 meV per Co below parallel spins. The list leaves out further states, from −17.3 up.", "Without a U, the gap in r²SCAN of a compound with moments on an open d shell can be several times too narrow."]}}